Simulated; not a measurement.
{"formula": "PtCu2Al6", "space_group": "Immm", "property": "electric field gradients and quadrupole couplings", "method": {"name": "r²SCAN", "program": "dft", "known_error": "These runs use's own PAW data, which differ from the ground state's."}, "notes": ["The gradients are for atoms at rest. Vzz is the tensor's principal value of largest size. A coupling is the size of eQVzz/h, for the isotope's tabulated quadrupole moment Q (Stone, IAEA, INDC(NDS)-0833, 2021). A site's number counts its element's sites in the structure's order.", "Spin–orbit coupling is left out, which can move the gradients at and beside Pt. In our tests it moved some heavy elements' by next to nothing, and Bi's in Bi₂Se₃ by over half.", "We haven't compared a gradient at Pt with measurement, so the known error doesn't cover it."], "caution": "Some of these results are doubtful; see the notes after them.", "values": {"sites": {"Pt": {"Vzz_1e21_V_per_m2": 4.55, "asymmetry": 0.13, "Vzz_axis": "along a"}, "Cu": {"Vzz_1e21_V_per_m2": -0.24, "asymmetry": 0.06, "isotope": "63Cu", "quadrupole_coupling_size_MHz": 1.26, "highest_NQR_line_MHz": 0.632}, "Al1": {"Vzz_1e21_V_per_m2": 0.82, "asymmetry": 0.13, "isotope": "27Al", "quadrupole_coupling_size_MHz": 2.92, "highest_NQR_line_MHz": 0.872}, "Al2": {"Vzz_1e21_V_per_m2": -0.7, "asymmetry": 0.25, "isotope": "27Al", "quadrupole_coupling_size_MHz": 2.49, "highest_NQR_line_MHz": 0.739}}}, "structure": {"cell": {"a": 4.094, "b": 5.803, "c": 12.313}, "sites": [["Pt", "2a", 0, 0, 0], ["Cu", "4i", 0, 0, 0.3322], ["Al", "4h", 0, 0.2426, 0.5], ["Al", "8l", 0, 0.2534, 0.1686]], "relaxed_in": "r²SCAN", "starting_structure": "a guess, made by putting other elements into another crystal's structure, and relaxing or resizing it with learned potentials"}, "ground_state": {"method": "r²SCAN", "program": "dft", "energy_above_hull_meV_per_atom": 0, "magnetic_order": "none"}, "notes_on_the_results": {"notes": ["At Pt, a coarser mesh of k-points changes the gradient by 8%.", "By Löwdin's projections in the DFT code, Pt's d orbitals hold 9.06 electrons, and dxy + dx²−y² − (dxz + dyz)/2 − dz² is −0.01, with z along the axis of Vzz. These counts move charge from anions to cations, so they compare only between sites with like neighbours, and to about 0.03 electron. A positive imbalance makes Vzz more positive, but uneven p orbitals, which aren't counted, often outweigh it.", "The gradient at Pt is what is left of large parts that cancel.", "At Cu, Al1 and Al2, a coarser mesh of k-points may change the gradient by up to a quarter, or by 0.04 × 10²¹ V/m² where it is small."]}, "run_times": {"this_property": ["r²SCAN single point with electric field gradients (9 atoms, 2,880 k-points): 66 s on 4 vCPUs (Intel Xeon).", "r²SCAN single point with electric field gradients on a coarser k-mesh as a check (9 atoms, 1,296 k-points): 61 s on 4 vCPUs (Intel Xeon).", "r²SCAN single point (9 atoms, 576 k-points): 19 s on 4 vCPUs (AMD EPYC).", "Together these used 9.7 vCPU-minutes."]}}